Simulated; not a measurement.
{"material": "amorphous GeO₂ on monolayer MoSe₂", "family": "amorphous insulators on monolayer channels", "design": {"channel": "MoSe2", "host": "Ge", "guest": null, "share": 0.4, "nitrogen": 0}, "what": "one periodic stack of amorphous GeO₂ and monolayer MoSe₂, with two interfaces", "formula": "Mo12Ge45H8O94Se24", "method": "A stack is periodic, with one perfect trigonal prismatic sheet of 12 formula units between the two faces of a film of the insulator. The film was melted and quenched alone by the learned potential PET-MAD, with every mass set to 25 u, and four hydrogens on each face, which extra anions balance (two H₂O in an oxide). Restraints kept it within 21 Å, the anions apart, and each hydrogen on an anion near its face. That potential, with D3's dispersion, laid the sheet on the film and set the stack's height. Then r²SCAN+rVV10 relaxed its atoms for up to about eight steps at Γ, and r²SCAN at one other k-point lined up the sheet and the film's middle by the potentials at their atoms. The insulator's edges are medians over 6 cells of the glass alone, which PET-MAD quenched and r²SCAN relaxed. They are from PBE0 with 1/ε∞ of exact exchange, in one snapshot of PET-MAD's zero-point and 300 K vibrations. The sheet is cut from the 2H crystal, as r²SCAN+rVV10 relaxes that. Its edges are the free sheet's in HSE06, each moved as spin–orbit coupling moves r²SCAN's. The code is our DFT code, but for the crystal, the spin–orbit shifts and the glass's ε∞, which are VASP's.", "check_against_measurements": {"summary": "This method failed its check, against 20 barriers for holes by photoemission on MoS₂ and WS₂ of one or more layers. A change of insulator was 1.31 eV off (root mean square), where 0.5 was allowed and predicting no change gives 1.28. The values were 1.0 eV off, and the worst, one each of TiO₂ and ZnO, 2.5 eV. Three changes of channel on silica were 0.95 eV off, against 0.57. Six conduction edges by internal photoemission were from 0.4 eV too low to 1.4 eV too high. These figures are from before hydrogen was tethered to the anions in the melt. The channel's gap, which the barrier for electrons subtracts, is unchecked, as are the density, the permittivity and the bonds.", "properties": {}}, "caveats": ["The barriers rest on the dipoles of the film's faces, which the potential and the assumed amount of hydrogen set, and the standard errors leave that out. The potential feels no long-range field, and nothing keeps a film unpolarised. So a stack's barriers are for the film's middle, between faces whose own can differ by 2 eV. An insulator that is grown on a sheet may meet it quite differently, and its screening of the sheet's gap isn't included.", "A stack has a gap if r²SCAN gives it over 0.3 eV at its one k-point. The others are averaged in, and the mean is unsound if they are the majority.", "By our own rule, a cell is partly crystallised if its cations' strongest Bragg peak is over half a perfect crystal's. Glassy ones have 0.15 to 0.4 of it, and some lie between.", "The hybrid's gaps of these glasses can miss those of real films by about 2 eV either way. Silica's is 9.9 eV against a measured 8.9 (Afanas'ev and Stesmans, 2000).", "The quick quench leaves defects in some films, such as molecules of water, or silicon with under four anions."], "this_stack": {"electron_barrier_ev": 0.406, "hole_barrier_ev": 4.44, "r2scan_gap_at_one_k_point_ev": 1.653}, "mean_of_all_stacks": {"electron_barrier_ev": 0.182, "hole_barrier_ev": 4.664, "percent_with_a_gap": 81.25}, "partly_crystallised": false, "strongest_bragg_peak_of_the_cations": 0.307, "closest_pair_across_without_hydrogen": {"atoms": "Se–O", "angstrom": 2.93}, "hydrogens_on_no_anion": 0, "oxygens_with_two_or_more_hydrogens": 1, "quench_ps": 15.0, "structure_from_learned_potential": {"lattice_angstrom": [[11.46, 0.0, 0.0], [-5.73, 9.924, 0.0], [0.0, 0.0, 28.546]], "sites_fractional": [["Mo", 0.1611, 0.6896, 0.0536], ["Se", 0.828, 0.3557, 0.9965], ["Se", 0.8302, 0.3588, 0.1128], ["Mo", 0.3283, 0.0237, 0.0543], ["Se", 0.9947, 0.6904, 0.9958], ["Se", 0.995, 0.6902, 0.1117], ["Mo", 0.1623, 0.1902, 0.0543], ["Se", 0.8295, 0.8574, 0.9968], ["Se", 0.8291, 0.8565, 0.1125], ["Mo", 0.3291, 0.5233, 0.0543], ["Se", 0.9949, 0.1895, 0.9964], ["Se", 0.9962, 0.1906, 0.1125], ["Mo", 0.4951, 0.8567, 0.0549], ["Se", 0.1622, 0.5224, 0.9961], ["Se", 0.1622, 0.5242, 0.1116], ["Mo", 0.4956, 0.3573, 0.054], ["Se", 0.1622, 0.0239, 0.9962], ["Se", 0.1622, 0.024, 0.1124], ["Mo", 0.6626, 0.69, 0.0543], ["Se", 0.3286, 0.3568, 0.9961], ["Se", 0.3292, 0.3569, 0.1121], ["Mo", 0.8293, 0.0238, 0.0548], ["Se", 0.4958, 0.6909, 0.9966], ["Se", 0.4957, 0.6898, 0.1126], ["Mo", 0.6622, 0.192, 0.0556], ["Se", 0.3297, 0.8573, 0.9962], ["Se", 0.3259, 0.8551, 0.1117], ["Mo", 0.8287, 0.5233, 0.054], ["Se", 0.4965, 0.1905, 0.9964], ["Se", 0.4933, 0.191, 0.1122], ["Mo", 0.9958, 0.8572, 0.0543], ["Se", 0.6625, 0.5239, 0.996], ["Se", 0.6623, 0.5232, 0.1118], ["Mo", 0.9952, 0.3564, 0.0543], ["Se", 0.6617, 0.0265, 0.9985], ["Se", 0.6624, 0.0235, 0.1128], ["Ge", 0.3019, 0.1122, 0.4783], ["O", 0.5101, 0.478, 0.8273], ["Ge", 0.3578, 0.2866, 0.7311], ["O", 0.7057, 0.1287, 0.621], ["O", 0.4183, 0.4766, 0.2873], ["Ge", 0.886, 0.4198, 0.5091], ["O", 0.9806, 0.5932, 0.7013], ["O", 0.1764, 0.7154, 0.7722], ["Ge", 0.2042, 0.3547, 0.4586], ["Ge", 0.389, 0.9245, 0.2462], ["Ge", 0.5066, 0.5062, 0.4843], ["Ge", 0.4068, 0.9903, 0.3524], ["Ge", 0.4082, 0.5538, 0.8273], ["O", 0.6308, 0.4717, 0.4638], ["O", 0.4582, 0.4703, 0.543], ["O", 0.3624, 0.7569, 0.2423], ["O", 0.2345, 0.4355, 0.5969], ["O", 0.2422, 0.2828, 0.772], ["Ge", 0.1215, 0.596, 0.7262], ["O", 0.0247, 0.0358, 0.3807], ["Ge", 0.6854, 0.5906, 0.8259], ["O", 0.7428, 0.6144, 0.6813], ["O", 0.3372, 0.1975, 0.8511], ["O", 0.4846, 0.0074, 0.1975], ["O", 0.5284, 0.9719, 0.3817], ["Ge", 0.1935, 0.591, 0.4202], ["O", 0.9442, 0.5877, 0.4971], ["O", 0.185, 0.2785, 0.5132], ["O", 0.5423, 0.3206, 0.3042], ["O", 0.7125, 0.4196, 0.7452], ["O", 0.2656, 0.4176, 0.8548], ["O", 0.2811, 0.2192, 0.5913], ["O", 0.6997, 0.6692, 0.7718], ["O", 0.7904, 0.0643, 0.4073], ["O", 0.27, 0.6476, 0.6932], ["O", 0.186, 0.9635, 0.6217], ["O", 0.6454, 0.2712, 0.2188], ["O", 0.5166, 0.0725, 0.5485], ["O", 0.3628, 0.0056, 0.4605], ["O", 0.0828, 0.434, 0.7433], ["Ge", 0.699, 0.5285, 0.4082], ["Ge", 0.8152, 0.2747, 0.6515], ["Ge", 0.5817, 0.2039, 0.5074], ["O", 0.3754, 0.4321, 0.4434], ["O", 0.8807, 0.7819, 0.5154], ["O", 0.1109, 0.5578, 0.2945], ["Ge", 0.8942, 0.4139, 0.402], ["O", 0.0283, 0.4153, 0.8885], ["O", 0.4943, 0.7132, 0.854], ["O", 0.5802, 0.5243, 0.3684], ["O", 0.9485, 0.1644, 0.7771], ["O", 0.9379, 0.0381, 0.4797], ["O", 0.3643, 0.1056, 0.3742], ["Ge", 0.6584, 0.3943, 0.259], ["Ge", 0.7287, 0.3651, 0.8009], ["O", 0.6457, 0.522, 0.2308], ["O", 0.1768, 0.634, 0.6023], ["O", 0.676, 0.907, 0.9153], ["O", 0.0392, 0.5755, 0.4015], ["O", 0.234, 0.5215, 0.3712], ["Ge", 0.9526, 0.0934, 0.4222], ["O", 0.2667, 0.1784, 0.6859], ["O", 0.9932, 0.3975, 0.5458], ["Ge", 0.0964, 0.4595, 0.5949], ["O", 0.7797, 0.9322, 0.8241], ["Ge", 0.5321, 0.056, 0.6086], ["O", 0.8457, 0.1538, 0.8784], ["O", 0.2944, 0.2865, 0.3507], ["O", 0.5588, 0.7152, 0.6999], ["O", 0.3021, 0.757, 0.4334], ["O", 0.8682, 0.345, 0.8032], ["Ge", 0.4591, 0.3954, 0.3332], ["O", 0.6326, 0.1725, 0.4532], ["Ge", 0.2583, 0.3714, 0.262], ["O", 0.1136, 0.3185, 0.2968], ["O", 0.2461, 0.8439, 0.3407], ["Ge", 0.9357, 0.7201, 0.4703], ["Ge", 0.2119, 0.6075, 0.2382], ["Ge", 0.1569, 0.0534, 0.578], ["O", 0.1891, 0.5002, 0.4694], ["O", 0.9916, 0.735, 0.2944], ["O", 0.7246, 0.3379, 0.5334], ["Ge", 0.6685, 0.817, 0.8656], ["Ge", 0.1521, 0.8826, 0.3009], ["Ge", 0.8052, 0.5068, 0.6947], ["O", 0.366, 0.5828, 0.7721], ["O", 0.7295, 0.7042, 0.8724], ["O", 0.4708, 0.4469, 0.7114], ["O", 0.246, 0.2312, 0.2345], ["Ge", 0.2999, 0.0519, 0.667], ["O", 0.9876, 0.0123, 0.5771], ["Ge", 0.3219, 0.7593, 0.5739], ["O", 0.5969, 0.2239, 0.8285], ["O", 0.4768, 0.0206, 0.2946], ["Ge", 0.2285, 0.2552, 0.8324], ["O", 0.8904, 0.3438, 0.4561], ["O", 0.4224, 0.8814, 0.616], ["Ge", 0.2937, 0.356, 0.5608], ["O", 0.2585, 0.9339, 0.7119], ["O", 0.8273, 0.4545, 0.2768], ["Ge", 0.9101, 0.0975, 0.8335], ["O", 0.2395, 0.7998, 0.531], ["O", 0.1843, 0.0158, 0.5214], ["Ge", 0.4173, 0.7044, 0.7272], ["O", 0.7614, 0.3936, 0.6483], ["O", 0.0687, 0.6102, 0.215], ["O", 0.0698, 0.2699, 0.4197], ["O", 0.4522, 0.2444, 0.5013], ["O", 0.9289, 0.3385, 0.3541], ["Ge", 0.2086, 0.1154, 0.3721], ["Ge", 0.2478, 0.8385, 0.4724], ["Ge", 0.6341, 0.0308, 0.4306], ["O", 0.4308, 0.7144, 0.5464], ["O", 0.344, 0.9756, 0.8105], ["Ge", 0.4269, 0.1513, 0.8128], ["O", 0.4685, 0.1279, 0.6481], ["Ge", 0.9283, 0.2934, 0.7551], ["Ge", 0.9823, 0.5936, 0.269], ["O", 0.7522, 0.4206, 0.3854], ["O", 0.8086, 0.2299, 0.7109], ["O", 0.5877, 0.6812, 0.4774], ["O", 0.8398, 0.6866, 0.4184], ["O", 0.2417, 0.4801, 0.221], ["Ge", 0.0952, 0.4226, 0.3357], ["O", 0.1609, 0.0336, 0.3129], ["O", 0.2248, 0.8997, 0.2447], ["Ge", 0.885, 0.9329, 0.5283], ["Ge", 0.3115, 0.8784, 0.7596], ["O", 0.099, 0.8271, 0.4507], ["O", 0.071, 0.1317, 0.8532], ["O", 0.7712, 0.5053, 0.8369], ["O", 0.989, 0.3591, 0.6402], ["O", 0.565, 0.9128, 0.4751], ["O", 0.7223, 0.8903, 0.5464], ["O", 0.228, 0.1605, 0.4355], ["Ge", 0.5767, 0.7997, 0.5124], ["Ge", 0.6154, 0.6051, 0.7177], ["O", 0.4552, 0.8642, 0.7478], ["O", 0.4431, 0.2108, 0.7557], ["H", 0.5734, 0.5311, 0.245], ["H", 0.7198, 0.2562, 0.2248], ["H", 0.5328, 0.1043, 0.204], ["H", 0.2131, 0.1575, 0.2573], ["H", 0.9976, 0.4444, 0.8618], ["H", 0.9107, 0.2491, 0.8864], ["H", 0.1155, 0.428, 0.8792], ["H", 0.7338, 0.0036, 0.9087]]}, "structure_after_r2scan": {"lattice_angstrom": [[11.46, 0.0, 0.0], [-5.73, 9.924, 0.0], [0.0, 0.0, 28.546]], "sites_fractional": [["Mo", 0.1596, 0.7148, 0.0546], ["Se", 0.8276, 0.382, 0.9973], ["Se", 0.8273, 0.3831, 0.1136], ["Mo", 0.3265, 0.0478, 0.0547], ["Se", 0.9931, 0.7152, 0.9965], ["Se", 0.9939, 0.716, 0.1132], ["Mo", 0.1609, 0.2155, 0.0552], ["Se", 0.8281, 0.8824, 0.997], ["Se", 0.8276, 0.8822, 0.1132], ["Mo", 0.3278, 0.5485, 0.0554], ["Se", 0.9946, 0.2163, 0.9969], ["Se", 0.9947, 0.2151, 0.1136], ["Mo", 0.4936, 0.8817, 0.0551], ["Se", 0.1607, 0.5477, 0.9971], ["Se", 0.1623, 0.5504, 0.1132], ["Mo", 0.4936, 0.3819, 0.0548], ["Se", 0.1604, 0.0489, 0.9966], ["Se", 0.1608, 0.0484, 0.1133], ["Mo", 0.6606, 0.7155, 0.055], ["Se", 0.3271, 0.3822, 0.9967], ["Se", 0.3279, 0.3817, 0.1134], ["Mo", 0.8282, 0.0494, 0.055], ["Se", 0.493, 0.7143, 0.9972], ["Se", 0.4944, 0.7157, 0.1136], ["Mo", 0.6601, 0.2161, 0.0556], ["Se", 0.3272, 0.8813, 0.9964], ["Se", 0.3249, 0.88, 0.1126], ["Mo", 0.8271, 0.5493, 0.0551], ["Se", 0.4941, 0.2152, 0.9966], ["Se", 0.4911, 0.2144, 0.1128], ["Mo", 0.9942, 0.8822, 0.055], ["Se", 0.6606, 0.5489, 0.9966], ["Se", 0.66, 0.5485, 0.1132], ["Mo", 0.9944, 0.382, 0.0556], ["Se", 0.6606, 0.051, 0.9979], ["Se", 0.6615, 0.0487, 0.1131], ["Ge", 0.3063, 0.1058, 0.4777], ["O", 0.5019, 0.4656, 0.8265], ["Ge", 0.3521, 0.2752, 0.7313], ["O", 0.7077, 0.1224, 0.6208], ["O", 0.4221, 0.4745, 0.2874], ["Ge", 0.8902, 0.4123, 0.5086], ["O", 0.9755, 0.5838, 0.7027], ["O", 0.1728, 0.7063, 0.7728], ["Ge", 0.2075, 0.3477, 0.4588], ["Ge", 0.3916, 0.9228, 0.2453], ["Ge", 0.5105, 0.4988, 0.484], ["Ge", 0.4094, 0.9839, 0.3528], ["Ge", 0.3991, 0.5405, 0.8267], ["O", 0.6352, 0.4649, 0.4636], ["O", 0.4622, 0.4639, 0.5429], ["O", 0.3662, 0.7561, 0.239], ["O", 0.2348, 0.4232, 0.5979], ["O", 0.2329, 0.2673, 0.7712], ["Ge", 0.1166, 0.5861, 0.7271], ["O", 0.0289, 0.0307, 0.381], ["Ge", 0.6765, 0.5829, 0.8268], ["O", 0.7366, 0.6032, 0.6817], ["O", 0.3275, 0.184, 0.8506], ["O", 0.4875, 0.0165, 0.1986], ["O", 0.531, 0.9655, 0.3825], ["Ge", 0.1975, 0.5845, 0.4199], ["O", 0.9486, 0.5815, 0.499], ["O", 0.1887, 0.2721, 0.5135], ["O", 0.5463, 0.3176, 0.3032], ["O", 0.7051, 0.4086, 0.7449], ["O", 0.2553, 0.4038, 0.8532], ["O", 0.2873, 0.2117, 0.5907], ["O", 0.6903, 0.6594, 0.7721], ["O", 0.7937, 0.0591, 0.4078], ["O", 0.2632, 0.6368, 0.693], ["O", 0.1909, 0.9553, 0.6208], ["O", 0.6273, 0.2855, 0.2142], ["O", 0.5173, 0.067, 0.5493], ["O", 0.3676, 0.9993, 0.4605], ["O", 0.0785, 0.4249, 0.7446], ["Ge", 0.7022, 0.5203, 0.4076], ["Ge", 0.8162, 0.2688, 0.6516], ["Ge", 0.5851, 0.1976, 0.5079], ["O", 0.3789, 0.4244, 0.4435], ["O", 0.885, 0.7753, 0.5146], ["O", 0.1181, 0.5548, 0.2922], ["Ge", 0.9002, 0.4089, 0.4011], ["O", 0.0218, 0.4011, 0.8909], ["O", 0.4819, 0.7001, 0.8529], ["O", 0.5833, 0.5176, 0.3686], ["O", 0.9398, 0.1543, 0.7781], ["O", 0.941, 0.0335, 0.4799], ["O", 0.3697, 0.1013, 0.3748], ["Ge", 0.6672, 0.4016, 0.2599], ["Ge", 0.7235, 0.3589, 0.8013], ["O", 0.6877, 0.5571, 0.243], ["O", 0.1802, 0.625, 0.6009], ["O", 0.6525, 0.8976, 0.9146], ["O", 0.043, 0.5717, 0.4032], ["O", 0.2381, 0.518, 0.3705], ["Ge", 0.956, 0.0877, 0.422], ["O", 0.2644, 0.167, 0.6854], ["O", 0.9966, 0.3877, 0.5453], ["Ge", 0.0986, 0.4503, 0.5947], ["O", 0.7692, 0.9212, 0.8248], ["Ge", 0.5337, 0.0488, 0.6092], ["O", 0.8366, 0.1443, 0.8785], ["O", 0.2988, 0.2815, 0.3511], ["O", 0.5512, 0.702, 0.6988], ["O", 0.3081, 0.7497, 0.4344], ["O", 0.8635, 0.3397, 0.8034], ["Ge", 0.462, 0.3909, 0.3322], ["O", 0.637, 0.1659, 0.4542], ["Ge", 0.2654, 0.3718, 0.2594], ["O", 0.1224, 0.3158, 0.2955], ["O", 0.2479, 0.8369, 0.3434], ["Ge", 0.9403, 0.7117, 0.4701], ["Ge", 0.2157, 0.6068, 0.2337], ["Ge", 0.1622, 0.0461, 0.5775], ["O", 0.1939, 0.4941, 0.4694], ["O", 0.9942, 0.7249, 0.2968], ["O", 0.7292, 0.331, 0.5335], ["Ge", 0.6549, 0.8079, 0.8665], ["Ge", 0.1537, 0.873, 0.3025], ["Ge", 0.8002, 0.497, 0.6952], ["O", 0.3594, 0.5686, 0.7708], ["O", 0.7166, 0.6953, 0.8732], ["O", 0.465, 0.4345, 0.7108], ["O", 0.2578, 0.2338, 0.2318], ["Ge", 0.3002, 0.0418, 0.6676], ["O", 0.9931, 0.0056, 0.5764], ["Ge", 0.3261, 0.7521, 0.5737], ["O", 0.5921, 0.2178, 0.8289], ["O", 0.4769, 0.0117, 0.2954], ["Ge", 0.2183, 0.2411, 0.8319], ["O", 0.894, 0.3376, 0.4555], ["O", 0.4262, 0.8735, 0.6159], ["Ge", 0.2982, 0.3489, 0.561], ["O", 0.2562, 0.9218, 0.7117], ["O", 0.8335, 0.4429, 0.2756], ["Ge", 0.9, 0.0858, 0.8346], ["O", 0.2456, 0.7963, 0.5313], ["O", 0.189, 0.0091, 0.5209], ["Ge", 0.4113, 0.692, 0.7267], ["O", 0.7612, 0.3865, 0.6479], ["O", 0.0693, 0.6078, 0.2135], ["O", 0.0724, 0.2638, 0.4205], ["O", 0.4559, 0.2384, 0.5011], ["O", 0.9379, 0.3364, 0.3533], ["Ge", 0.2134, 0.1104, 0.3715], ["Ge", 0.253, 0.832, 0.4724], ["Ge", 0.6371, 0.0242, 0.4309], ["O", 0.4346, 0.7068, 0.5462], ["O", 0.3444, 0.9666, 0.8107], ["Ge", 0.422, 0.1421, 0.8133], ["O", 0.4698, 0.1178, 0.6495], ["Ge", 0.9232, 0.2852, 0.7564], ["Ge", 0.985, 0.5873, 0.2681], ["O", 0.7559, 0.4126, 0.3852], ["O", 0.8069, 0.2235, 0.7109], ["O", 0.5907, 0.674, 0.477], ["O", 0.8443, 0.6776, 0.4184], ["O", 0.2491, 0.48, 0.2187], ["Ge", 0.1028, 0.4219, 0.3331], ["O", 0.1646, 0.0257, 0.3138], ["O", 0.2245, 0.8907, 0.2463], ["Ge", 0.8897, 0.9261, 0.5277], ["Ge", 0.3095, 0.8685, 0.7603], ["O", 0.1037, 0.8194, 0.4508], ["O", 0.0614, 0.1179, 0.8527], ["O", 0.7663, 0.5007, 0.8362], ["O", 0.9902, 0.3543, 0.6404], ["O", 0.5686, 0.907, 0.4759], ["O", 0.7268, 0.8824, 0.5462], ["O", 0.2309, 0.1531, 0.4355], ["Ge", 0.5808, 0.7926, 0.5123], ["Ge", 0.6087, 0.5934, 0.718], ["O", 0.4513, 0.8518, 0.7478], ["O", 0.4373, 0.1993, 0.7559], ["H", 0.6077, 0.5636, 0.2485], ["H", 0.6955, 0.3207, 0.1897], ["H", 0.5388, 0.1123, 0.2074], ["H", 0.2196, 0.1566, 0.253], ["H", 0.9974, 0.4402, 0.8654], ["H", 0.9035, 0.2386, 0.8875], ["H", 0.11, 0.4147, 0.8826], ["H", 0.7139, 0.9941, 0.9092]]}, "definitions": "The barrier for holes is the channel's valence edge less the insulator's, and that for electrons is the insulator's conduction edge less the channel's. By our own rule, the glass's valence edge passes over one filled level for every 20 anions, which in oxides usually puts it 0.2 to 0.7 eV under the highest, and with nitrogen can put it further. Its conduction edge passes over up to as many empty levels that are spread over fewer than ten atoms.", "run_times": ["r²SCAN and HSE06 on the channel in our DFT code, 2 runs (3 to 12 atoms): 10 to 58 s each on 16 vCPUs (AMD EPYC).", "melt, quench and vibrations of the glass with PET-MAD, 6 runs (114 atoms): 2,234 to 2,953 s each on 4 vCPUs (AMD EPYC).", "r²SCAN relaxation of the glass in our DFT code, 6 runs (114 atoms): 148 to 634 s each on 16 vCPUs (AMD EPYC, Intel Xeon).", "levels of the glass in our DFT code, once with HSE06 and twice with dielectric-dependent PBE0, 6 runs (114 atoms): 408 to 4,064 s each on 16 vCPUs (AMD EPYC, Intel Xeon).", "melt and quench of the film with PET-MAD, 16 runs (147 atoms): 1,257 to 2,269 s each on 4 vCPUs (AMD EPYC, Intel Xeon).", "relaxation of the sheet on the film with PET-MAD and D3, 16 runs (183 atoms): 307 to 753 s each on 4 vCPUs (AMD EPYC, Intel Xeon).", "r²SCAN+rVV10 relaxation of the stack in our DFT code, 16 runs (183 atoms): 97 to 170 s each on 16 vCPUs (AMD EPYC)."]}